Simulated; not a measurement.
{"material": "amorphous SiO₂/largely crystalline HfO₂ with an oxide layer of 75% Sc and 25% P", "family": "dipole layers between amorphous silica and largely crystalline hafnia", "design": {"dopant": "P", "codopant": "Sc", "share": 75}, "added_cations_1e14_per_cm2": {"P": 1.81, "Sc": 5.44}, "method": "Learned potentials made this structure. NEP89 quenched the two films, and PET-MAD relaxed them, and then, with every mass set to 25 u, melted the middle of the stack at 5000 K, held it at 3200 K for 4.5 ps, cooled it to 1400 K in 9 ps and then to 100 K, and relaxed it. r²SCAN at 500 eV (PAW, Γ point, dipole correction) then relaxed it for up to 12 steps, towards 0.12 eV/Å. Atoms tagged 0 stayed where the potentials put them, and those tagged 2 moved as one body. The undoped stacks' and crystalline oxides' values were calculated beforehand in the DFT code, with the same PAW files. A threshold shift is the vacuum step of a blank, which is the same stack with a layer of HfO₂, less this stack's. In trials with P alone, no chain of bonds joined the silica to the hafnia in 3 of 16 cells. The shift of such a cell is that of two separate faces with the oxide between them, and not of a bonded gate stack.", "check_against_measurements": "This method missed its check: for six elements, differences between mean shifts were 0.32 V off, where 0.25 was allowed and predicting no change gives 0.44. That supports a large change's direction, and not its size. The other quantities are unchecked. No measured shift was compared for P. Measured with Sc alone, in other stacks: −0.05 V for a whole film of its oxide, with fixed charge taken out (Adachi et al., ECS Transactions 11(4), 157, 2007).", "limits": "There is no silicon channel, gate metal or fixed charge, and the layer was put at the interface by hand. The potentials have no explicit long-range electrostatics. PET-MAD's energies favour large dipoles more than r²SCAN's do, so it probably exaggerates differences between layers. The slab's free faces can set its gap. The melt's height is fixed by an assumed volume for each oxide, which the added thickness mostly repeats.", "note": "This is one small glass. Its step scatters from glass to glass by 0.6 to 1.2 V, depending on the layer, so only the mean of many is a prediction. A state's shares are as the DFT code divides it among the atoms, and another division would give other shares.", "zero_of_the_shifts": "The blank only adds HfO₂ to HfO₂, which should shift nothing, yet its vacuum step lies 0.26 ± 0.05 V from that of the stack with no layer, for an unknown cause. So the zero of these shifts is unsure by about that much, and those from the blank were mostly more negative than the measured ones. This layer's mean shift is negative from the blank and positive from the stack with no layer, so the calculation doesn't show which way it moves a threshold.", "threshold_shift_of_all_cells_V": {"mean": -0.219, "standard_error": 0.077, "cells": 128, "mean_from_the_stack_with_no_layer": 0.046}, "r2SCAN": {"vacuum_step_hafnia_less_silica_eV": -2.111, "slab_gap_eV": 4.181, "highest_filled_state_shares": {"O": 0.95, "Si": 0.02, "Hf": 0.01, "Sc": 0.02, "P": 0.0}, "lowest_empty_state_shares": {"O": 0.4, "Si": 0.0, "Hf": 0.6, "Sc": 0.0, "P": 0.0}, "threshold_shift_V": 0.76, "largest_force_left_eV_per_angstrom": 0.596, "dopants": {"P": {"effective_coordination_number": 3.93, "oxygen_bond_angstrom": 1.544, "share_of_its_oxygens_on_Si": 0.0, "share_of_its_oxygens_on_Hf": 0.62}, "Sc": {"effective_coordination_number": 4.64, "oxygen_bond_angstrom": 2.044, "share_of_its_oxygens_on_Si": 0.26, "share_of_its_oxygens_on_Hf": 0.52}}, "Si_O_Si_bridges": 46, "oxygens_on_one_Si": 4, "O_O_bonds": 0}, "structure_from_the_learned_potentials": {"cell_angstrom": [10.5, 10.5, 29.0], "elements": "O O O O Si O O Si O Si O Si O O O O O Si Si O O Si Si Si O Si O O O Si O O O Si Si O O O Si O Si O O Si O Si O O Si O O O O O Si O O O O O O Si O Si Si O O O Si O O Si O O Hf O O O O O Hf O Hf Hf O O O Hf Hf O Hf Hf O O Hf Hf O O O O O O O O O Hf O O Hf Hf O O O O O O O Hf O O O Hf Hf Hf O Hf Hf O O O Hf O O O Hf O O O Hf O Hf O Hf O Sc Sc O O Sc O P O O O O O O O O O O Sc P Sc O Sc", "tags": "1110101011001110101010100111111101010000011100000000000110011100111100011122121222121121222221111111221212212122121121211121112222122112211121221111111111111111111111", "positions_angstrom": [[2.401, 6.82, 12.297], [7.547, 8.126, 9.844], [10.036, 2.328, 12.015], [5.884, 2.443, 5.601], [0.921, 1.534, 11.749], [0.564, 1.267, 5.516], [7.257, 1.967, 11.963], [8.22, 1.629, 8.401], [9.013, 6.095, 9.462], [2.968, 6.224, 10.905], [4.979, 0.571, 7.366], [3.121, 4.092, 7.784], [6.554, 8.608, 12.554], [0.439, 8.74, 10.123], [0.239, 8.005, 12.818], [8.508, 2.124, 5.361], [8.895, 9.375, 11.637], [9.2, 8.319, 5.978], [1.58, 8.135, 9.141], [8.0, 7.351, 5.372], [5.661, 0.765, 10.071], [5.835, 0.018, 8.619], [7.714, 8.246, 11.498], [1.862, 1.843, 8.878], [3.276, 1.653, 5.732], [4.28, 7.978, 9.108], [8.576, 2.032, 9.87], [3.613, 4.78, 9.141], [0.082, 5.631, 11.742], [0.897, 6.51, 12.889], [8.41, 4.239, 11.263], [1.875, 6.613, 9.701], [7.012, 6.582, 7.649], [9.102, 5.684, 11.06], [3.934, 6.487, 6.271], [2.984, 8.924, 9.393], [9.583, 1.3, 7.598], [5.411, 6.386, 5.576], [4.66, 1.943, 6.55], [0.157, 7.94, 5.329], [6.974, 6.236, 6.048], [0.76, 10.466, 12.145], [3.171, 2.263, 9.829], [8.633, 2.659, 11.346], [1.915, 0.639, 7.786], [9.534, 1.0, 5.994], [1.792, 3.168, 7.916], [2.84, 7.321, 5.411], [8.152, 7.243, 8.609], [7.395, 0.229, 8.213], [2.162, 9.77, 5.525], [4.149, 7.168, 7.712], [7.429, 4.682, 5.729], [3.195, 5.057, 6.496], [1.643, 8.293, 5.908], [5.335, 3.273, 10.757], [4.356, 6.978, 10.405], [9.048, 9.944, 5.727], [7.467, 2.858, 7.643], [8.245, 6.759, 11.909], [2.104, 2.165, 12.639], [5.738, 1.792, 11.317], [4.41, 3.12, 7.64], [1.981, 0.748, 6.141], [3.839, 3.661, 10.323], [0.872, 1.517, 10.083], [5.484, 8.986, 8.829], [4.967, 1.491, 12.701], [7.337, 3.072, 6.035], [9.196, 7.953, 7.581], [1.437, 8.235, 7.505], [10.496, 9.132, 11.672], [5.574, 3.272, 18.007], [9.147, 3.617, 18.215], [2.129, 0.601, 23.243], [0.377, 7.0, 23.667], [6.148, 0.178, 15.093], [2.133, 9.848, 21.659], [7.248, 0.725, 19.443], [5.63, 9.855, 21.656], [9.128, 0.602, 23.241], [5.63, 7.328, 21.856], [7.52, 2.365, 18.255], [5.629, 0.605, 23.24], [9.091, 6.46, 18.096], [0.352, 0.777, 19.839], [5.629, 2.078, 21.85], [9.33, 1.662, 15.691], [7.38, 8.442, 22.139], [7.38, 4.56, 23.612], [5.629, 5.854, 23.244], [0.381, 3.188, 22.141], [3.881, 4.559, 23.616], [0.361, 2.857, 16.255], [7.285, 7.369, 18.286], [0.467, 2.301, 18.36], [5.349, 6.622, 14.834], [5.59, 6.018, 17.726], [3.872, 6.016, 19.687], [2.084, 1.006, 18.035], [0.379, 4.558, 23.613], [9.13, 7.323, 21.847], [0.486, 3.5, 20.011], [7.382, 7.002, 23.666], [7.41, 8.693, 19.965], [7.38, 3.192, 22.139], [2.129, 7.32, 21.853], [0.256, 8.767, 19.839], [3.878, 8.44, 22.143], [9.155, 5.046, 19.586], [7.38, 9.81, 23.614], [0.378, 9.807, 23.61], [7.294, 3.503, 20.001], [2.13, 2.071, 21.852], [3.95, 0.736, 19.748], [3.878, 8.684, 19.995], [3.877, 7.0, 23.671], [5.596, 4.754, 19.496], [9.131, 2.074, 21.852], [2.151, 6.116, 17.624], [3.88, 3.438, 19.974], [2.143, 4.881, 19.53], [3.879, 3.191, 22.141], [3.839, 7.451, 18.267], [7.249, 5.997, 19.758], [2.076, 10.079, 19.53], [2.129, 5.851, 23.245], [5.629, 4.606, 21.658], [3.879, 1.751, 23.667], [3.881, 9.809, 23.616], [3.794, 2.138, 18.308], [7.378, 1.752, 23.665], [9.127, 9.851, 21.656], [9.299, 1.112, 17.906], [5.594, 9.992, 19.527], [9.13, 4.6, 21.655], [0.379, 1.749, 23.671], [2.217, 8.669, 18.092], [9.153, 10.17, 19.528], [2.226, 3.528, 18.012], [9.129, 5.854, 23.239], [3.208, 4.159, 15.285], [0.38, 8.437, 22.138], [2.132, 4.6, 21.66], [5.076, 4.953, 15.646], [1.488, 4.702, 15.894], [10.34, 8.023, 16.282], [0.486, 6.01, 19.712], [6.05, 8.352, 14.479], [8.702, 9.064, 17.804], [9.052, 8.808, 16.255], [4.392, 9.2, 15.774], [9.217, 10.119, 15.5], [0.93, 5.774, 14.328], [5.538, 3.506, 14.401], [3.179, 4.646, 11.44], [3.872, 1.26, 15.497], [7.501, 2.235, 16.28], [5.109, 0.558, 17.463], [5.584, 8.55, 18.12], [7.754, 8.047, 15.868], [6.716, 1.982, 14.128], [4.845, 0.144, 15.938], [3.627, 2.584, 13.881], [8.649, 2.215, 14.045], [0.514, 7.415, 18.168]]}, "structure_after_r2SCAN": {"cell_angstrom": [10.5, 10.5, 29.0], "elements": "O O O O Si O O Si O Si O Si O O O O O Si Si O O Si Si Si O Si O O O Si O O O Si Si O O O Si O Si O O Si O Si O O Si O O O O O Si O O O O O O Si O Si Si O O O Si O O Si O O Hf O O O O O Hf O Hf Hf O O O Hf Hf O Hf Hf O O Hf Hf O O O O O O O O O Hf O O Hf Hf O O O O O O O Hf O O O Hf Hf Hf O Hf Hf O O O Hf O O O Hf O O O Hf O Hf O Hf O Sc Sc O O Sc O P O O O O O O O O O O Sc P Sc O Sc", "tags": "1110101011001110101010100111111101010000011100000000000110011100111100011122121222121121222221111111221212212122121121211121112222122112211121221111111111111111111111", "positions_angstrom": [[2.374, 6.666, 12.247], [7.58, 8.193, 9.774], [9.793, 1.946, 12.132], [5.884, 2.443, 5.601], [0.798, 1.559, 11.649], [0.564, 1.267, 5.516], [7.046, 1.826, 11.878], [8.22, 1.629, 8.401], [8.948, 6.058, 9.417], [3.002, 6.168, 10.84], [4.979, 0.571, 7.366], [3.121, 4.092, 7.784], [6.483, 8.755, 12.273], [0.387, 8.773, 9.964], [0.284, 8.078, 12.588], [8.508, 2.124, 5.361], [8.91, 9.458, 11.568], [9.2, 8.319, 5.978], [1.597, 8.133, 9.11], [8.0, 7.351, 5.372], [5.501, 0.676, 10.053], [5.835, 0.018, 8.619], [7.741, 8.317, 11.396], [1.862, 1.843, 8.878], [3.276, 1.653, 5.732], [4.298, 7.981, 9.097], [8.481, 2.032, 9.912], [3.552, 4.798, 9.155], [0.034, 5.632, 11.56], [0.797, 6.563, 12.671], [8.371, 4.2, 11.213], [1.879, 6.613, 9.687], [7.012, 6.582, 7.649], [9.011, 5.656, 10.997], [3.934, 6.487, 6.271], [2.996, 8.911, 9.412], [9.583, 1.3, 7.598], [5.411, 6.386, 5.576], [4.66, 1.943, 6.55], [0.157, 7.94, 5.329], [6.974, 6.236, 6.048], [0.923, 10.467, 11.93], [3.16, 2.24, 9.843], [8.468, 2.609, 11.471], [1.915, 0.639, 7.786], [9.534, 1.0, 5.994], [1.792, 3.168, 7.916], [2.84, 7.321, 5.411], [8.152, 7.243, 8.609], [7.395, 0.229, 8.213], [2.162, 9.77, 5.525], [4.149, 7.168, 7.712], [7.429, 4.682, 5.729], [3.195, 5.057, 6.496], [1.643, 8.293, 5.908], [5.461, 3.284, 10.394], [4.377, 6.957, 10.388], [9.048, 9.944, 5.727], [7.467, 2.858, 7.643], [8.218, 6.81, 11.837], [1.817, 2.429, 12.512], [5.6, 1.829, 11.137], [4.41, 3.12, 7.64], [1.981, 0.748, 6.141], [3.907, 3.628, 10.238], [0.738, 1.712, 10.008], [5.498, 8.973, 8.791], [4.637, 1.894, 12.424], [7.337, 3.072, 6.035], [9.196, 7.953, 7.581], [1.437, 8.235, 7.505], [10.509, 9.214, 11.496], [5.266, 3.744, 17.327], [8.799, 4.055, 17.536], [1.782, 1.086, 22.577], [0.03, 7.485, 23.001], [5.726, 0.52, 14.587], [1.786, 10.333, 20.992], [6.954, 1.192, 18.857], [5.283, 10.34, 20.989], [8.781, 1.088, 22.575], [5.283, 7.814, 21.19], [7.192, 2.784, 17.624], [5.282, 1.09, 22.573], [8.771, 6.9, 17.436], [0.019, 1.231, 19.217], [5.282, 2.564, 21.183], [9.056, 2.113, 14.957], [7.033, 8.927, 21.473], [7.033, 5.045, 22.946], [5.282, 6.34, 22.578], [0.034, 3.673, 21.475], [3.534, 5.044, 22.949], [0.074, 3.179, 15.662], [6.972, 7.811, 17.654], [0.115, 2.709, 17.754], [4.798, 7.216, 14.538], [5.348, 6.447, 17.114], [3.561, 6.507, 18.99], [1.757, 1.457, 17.4], [0.032, 5.043, 22.946], [8.783, 7.808, 21.18], [0.109, 3.978, 19.36], [7.036, 7.487, 23.0], [7.089, 9.162, 19.314], [7.033, 3.677, 21.472], [1.782, 7.806, 21.187], [-0.091, 9.223, 19.174], [3.531, 8.925, 21.477], [8.832, 5.488, 18.919], [7.033, 10.295, 22.948], [0.031, 10.292, 22.943], [6.962, 3.957, 19.341], [1.782, 2.556, 21.185], [3.613, 1.217, 19.1], [3.539, 9.169, 19.312], [3.53, 7.486, 23.005], [5.279, 5.22, 18.84], [8.784, 2.559, 21.185], [1.819, 6.562, 17.026], [3.556, 3.924, 19.3], [1.828, 5.38, 18.897], [3.532, 3.676, 21.474], [3.507, 7.954, 17.554], [6.945, 6.456, 19.143], [1.757, 10.538, 18.871], [1.782, 6.336, 22.578], [5.282, 5.092, 20.991], [3.532, 2.236, 23.001], [3.534, 10.294, 22.95], [3.476, 2.591, 17.627], [7.031, 2.237, 22.998], [8.78, 10.336, 20.99], [8.982, 1.544, 17.237], [5.279, 10.449, 18.875], [8.783, 5.086, 20.989], [0.032, 2.234, 23.004], [1.858, 9.118, 17.452], [8.815, 10.622, 18.869], [1.855, 3.972, 17.419], [8.782, 6.339, 22.572], [2.983, 4.593, 14.9], [0.033, 8.922, 21.472], [1.785, 5.085, 20.994], [4.781, 5.454, 15.201], [1.244, 4.989, 15.593], [9.995, 8.536, 15.624], [0.152, 6.48, 19.061], [5.645, 8.833, 14.064], [8.346, 9.538, 17.147], [8.688, 9.275, 15.604], [3.82, 9.769, 15.417], [8.789, 10.576, 14.808], [0.548, 5.975, 14.129], [5.271, 4.082, 13.895], [3.342, 4.576, 11.452], [3.66, 1.909, 15.228], [7.201, 2.53, 15.663], [4.94, 1.006, 16.989], [5.281, 8.987, 17.484], [7.404, 8.47, 15.264], [6.318, 2.487, 13.794], [4.485, 0.62, 15.5], [3.348, 3.206, 13.424], [8.229, 3.052, 13.502], [0.172, 7.869, 17.503]]}, "run_times": ["melt and quench of 2 cells with the learned potential PET-MAD, 64 runs (166 atoms): 2,189 to 5,757 s each on 4 vCPUs (AMD EPYC, Intel Xeon).", "r²SCAN relaxation, 128 runs (166 atoms): 149 to 872 s each on 16 vCPUs (AMD EPYC, Intel Xeon).", "HSE06 single point, 4 runs (166 atoms): 520 to 951 s each on 16 vCPUs (AMD EPYC, Intel Xeon)."]}